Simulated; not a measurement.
{"formula": "Er2S3", "space_group": "P2_1/m", "property": "electric field gradients and quadrupole couplings", "method": {"name": "r²SCAN", "program": "our DFT code", "known_error": "In our tests on 74 crystals, 83 quadrupole couplings of various elements lay typically 10% from the measured ones, and within 25% four times in five, though small ones can be far off."}, "notes": ["The gradients are for atoms at rest. Vzz is the tensor's principal value of largest size. A coupling is the size of eQVzz/h, for the isotope's tabulated quadrupole moment Q (Stone, IAEA, INDC(NDS)-0833, 2021). A site's number counts its element's sites in the structure's order.", "Any hyperfine field from the 4f moments of Er is left out.", "The remaining notes are on the crystal's structure and ground state.", "A real form can lie above another if it is made at high pressure or temperature. DFT can also misrank two forms, as r²SCAN puts rutile above anatase, and hcp Co above bcc.", "Er is calculated as trivalent, with its 4f electrons held in the core, so their moment and levels are left out. Its PAW file is pslibrary's, regenerated with an added f projector that was set by agreement with VASP.", "The gap in r²SCAN is typically 20 to 30% too narrow, by our tests."], "caution": "Some of these results are doubtful; see the notes after them.", "values": {"sites": {"Er1": {"Vzz_1e21_V_per_m2": null}, "Er2": {"Vzz_1e21_V_per_m2": null}, "Er3": {"Vzz_1e21_V_per_m2": null}, "Er4": {"Vzz_1e21_V_per_m2": null}, "Er5": {"Vzz_1e21_V_per_m2": null}, "Er6": {"Vzz_1e21_V_per_m2": null}, "S1": {"Vzz_1e21_V_per_m2": 1.77, "asymmetry": 0.27, "Vzz_axis": "towards a neighbouring Er", "isotope": "33S", "quadrupole_coupling_size_MHz": 2.98, "highest_NQR_line_MHz": 1.51}, "S2": {"Vzz_1e21_V_per_m2": -2.13, "asymmetry": 0.75, "Vzz_axis": "along b", "isotope": "33S", "quadrupole_coupling_size_MHz": 3.57, "highest_NQR_line_MHz": 1.95}, "S3": {"Vzz_1e21_V_per_m2": 0.98, "asymmetry": 0.03, "Vzz_axis": "at 64° to its shortest bond (to Er)", "isotope": "33S", "quadrupole_coupling_size_MHz": 1.65, "highest_NQR_line_MHz": 0.825}, "S4": {"Vzz_1e21_V_per_m2": 0.95, "asymmetry": 0.2, "Vzz_axis": "at 49° to its shortest bond (to Er)", "isotope": "33S", "quadrupole_coupling_size_MHz": 1.59, "highest_NQR_line_MHz": 0.8}, "S5": {"Vzz_1e21_V_per_m2": 2.06, "asymmetry": 0.81, "Vzz_axis": "along b", "isotope": "33S", "quadrupole_coupling_size_MHz": 3.45, "highest_NQR_line_MHz": 1.9}, "S6": {"Vzz_1e21_V_per_m2": -1.07, "asymmetry": 0.22, "Vzz_axis": "towards a neighbouring Er", "isotope": "33S", "quadrupole_coupling_size_MHz": 1.79, "highest_NQR_line_MHz": 0.901}, "S7": {"Vzz_1e21_V_per_m2": -4.03, "asymmetry": 0.28, "Vzz_axis": "towards a neighbouring Er", "isotope": "33S", "quadrupole_coupling_size_MHz": 6.77, "highest_NQR_line_MHz": 3.43}, "S8": {"Vzz_1e21_V_per_m2": 1.19, "asymmetry": 0.18, "Vzz_axis": "at 80° to its shortest bond (to Er)", "isotope": "33S", "quadrupole_coupling_size_MHz": 2.0, "highest_NQR_line_MHz": 1.01}, "S9": {"Vzz_1e21_V_per_m2": -3.28, "asymmetry": 0.44, "Vzz_axis": "at 16° to its shortest bond (to Er)", "isotope": "33S", "quadrupole_coupling_size_MHz": 5.51, "highest_NQR_line_MHz": 2.84}}}, "structure": {"cell": {"a": 10.077, "b": 3.975, "c": 17.489, "beta": 98.64}, "sites": [["Er", "2e", 0.0131, 0.25, 0.1006], ["Er", "2e", 0.3112, 0.25, 0.4797], ["Er", "2e", 0.3124, 0.25, 0.7793], ["Er", "2e", 0.3758, 0.25, 0.0701], ["Er", "2e", 0.6699, 0.25, 0.7183], ["Er", "2e", 0.9515, 0.25, 0.3852], ["S", "2e", 0.1328, 0.25, 0.969], ["S", "2e", 0.1815, 0.25, 0.3187], ["S", "2e", 0.2309, 0.25, 0.6273], ["S", "2e", 0.4477, 0.25, 0.9247], ["S", "2e", 0.4928, 0.25, 0.2322], ["S", "2e", 0.5485, 0.25, 0.5759], ["S", "2e", 0.7898, 0.25, 0.8681], ["S", "2e", 0.8624, 0.25, 0.2174], ["S", "2e", 0.8844, 0.25, 0.5323]], "relaxed_in": "r²SCAN", "starting_structure": "a measured one from the Crystallography Open Database"}, "ground_state": {"method": "r²SCAN", "program": "our DFT code", "energy_above_hull_meV_per_atom": 11, "magnetic_order_without_4f_moments": "none"}, "notes_on_the_results": {"notes": ["In 10²¹ V/m², Vzz comes out as +8.47 (asymmetry 0.58) at Er1, −6.53 (asymmetry 0.48) at Er2, +8.56 (asymmetry 0.97) at Er3, −4.97 (asymmetry 0.02) at Er4, −6.51 (asymmetry 1.00) at Er5 and −7.32 (asymmetry 0.22) at Er6. That isn't given as a value, since the 4f electrons are frozen as a round shell, which leaves out their own gradient.", "By Löwdin's projections, S2's p orbital along the axis of Vzz holds 1.62 electrons, and the two across it 1.59 each on average; S7's p orbital along the axis of Vzz holds 1.65 electrons, and the two across it 1.60 each on average; S9's p orbital along the axis of Vzz holds 1.63 electrons, and the two across it 1.58 each on average. These counts move charge from anions to cations, so they compare only between sites with like neighbours, and to about 0.03 electron. In our tests an imbalance of under 0.2 electron followed the gradient poorly.", "Where the asymmetry is near 1, Vzz's sign and axis say little.", "The remaining notes are on the crystal's structure and ground state.", "The crystal lies 11 meV per atom above another structure of this formula, one built by analogy with a form of Tm₂S₃, in space group Ia-3."]}, "run_times": {"this_property": ["Our DFT code, r²SCAN single point with electric field gradients (30 atoms, 60 k-points): 13 s on 16 vCPUs (AMD EPYC).", "Our DFT code, r²SCAN single point (30 atoms, 60 k-points): 23 s on 16 vCPUs (AMD EPYC).", "Together these used 9.6 vCPU-minutes."]}}